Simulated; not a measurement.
{"conductor": "RuAl (CsCl type)", "boundary": "Σ3 (111)[1-10] symmetric tilt boundary", "disorientation_deg": 60.0, "guest": "Ru in place of Al", "series": ["The resistance that guests add to the Σ3 (111)[1-10] symmetric tilt boundary of RuAl (CsCl type)", "The resistance that Ru adds to conductors' grain boundaries"], "method": "Landauer transmission at zero bias between two semi-infinite perfect crystals, from plane-wave PAW DFT in our DFT code, in r²SCAN, PBEsol and LAK (the meta-GGA of Lebeda, Aschebrock and Kümmel), all on one structure. The junction's potential comes from a slab of 55 atoms, with about 15 Å or more of each crystal, k-points that span 38 Å or more, a Gaussian smearing of 0.1 eV and no search for lower electronic states. Each crystal's potential comes from a bulk run of its own. The plane waves fade out smoothly around 450 eV in r²SCAN, 360 eV in PBEsol and 570 eV in LAK. The conductance per area, G, is averaged over the electrons' energies at 300 K, with the atoms at rest, and is summed over 1,339 inequivalent k-points in r²SCAN, which the program refined. With G₁ and G₂ the perfect crystals' ballistic conductances, the specific resistance is 1/G − (1/G₁ + 1/G₂)/2, a formula that takes the arriving electrons' directions to be randomised. 1 fΩ m² is 10⁻¹⁵ Ω m². Those sizes and methods are of the cell with 6.49 guests per nm². The clean boundary has the same cutoffs, in its own repeat.", "structure_found_by": "The clean boundary is flat, ordered and at 0 K. 1,140 trials on interatomic potentials, ranked by the learned potential PET-MAD, proposed its forms, at the crystal's own composition. r²SCAN relaxed the best in a periodic bicrystal, whose boundaries are about 12 Å apart, and this is the lowest that ended soundly, or the simplest that ties with it. It was then set between two perfect crystals at r²SCAN's lattice, which were held at the offset of that bicrystal's grains, and r²SCAN relaxed the 19 Å between them again, in a slab with about 7 Å or more of each. At 1.62 guests per nm², a learned potential proposed the guest's sites, r²SCAN relaxed 2 of them, and the lowest sound one was taken. Each denser cell starts from that site in a smaller repeat, with no new search, so it needn't be the lowest form at its coverage, and whether it would form wasn't calculated. Every cell was relaxed as a bicrystal with guests at one of its two boundaries, whose grains could part and slide, and then between perfect crystals as the clean one was. The guests are an ordered array, and not a random one. The dilute guest had no moment over 0.1 μB, so no cell has spin.", "tests": "On 15 ordered grain boundaries in 11 conductors, 25 Å of each crystal in the slab changed the resistance by at most 0.5%. Relaxing a region about 10 Å thicker around each of those boundaries changed its resistance by at most 2%. As a second code, SIESTA with TBtrans repeated 200 of our smaller ordered boundaries in PBEsol, on the same structures and by the same formula. Of those, 95 had a guest, and 183 were drawn at random. It gave no result on 2 more. Our DFT code's whole resistance differed from SIESTA's by a median 1.3%, and by at most 20%. In seven null tests, in which the guest was the host's own atom in a shaken supercell, the resistance came within 1.5% of the clean boundary's, and our margin for a real change is twice that. Without the refined run, what the guests add in the main method moved by a median 0.2% of the clean boundary's resistance, and by at most 3%, in 51 cells of 19 cases. A null test at copper's coherent twin was then 3.6% off, so without that run the margin is 7% at a boundary that reflects under a tenth.", "lab_check": "We found no usable measurement of what a known amount of an impurity adds to a boundary's resistance. On elemental metals' clean boundaries this method missed its lab check, as in earlier studies, since real polycrystals resisted up to several times as much.", "the_dilute_site": {"about": "In r²SCAN, PBEsol and RPBE, on r²SCAN's structures, scaled to each method's lattice, at a fixed length and at 0 K. A negative energy favours the boundary over the guest's lowest such site in the bulk. In 20 tests, twice the area moved such an energy by about 0.04 eV on average (3 to 6% of the mean size), and by 0.2 eV at most. The lab check above isn't of these energies.", "sort": "in place of Al", "distance_from_the_boundary's_plane_A": 0.0}, "by_coverage": [{"guests_per_nm2": 1.62, "guests'_spacing_along_their_rows_and_between_those_A": [8.4, 7.3], "doubts": ["Some of these results are doubtful; see the notes after them."], "results": {"r²SCAN": {"specific_resistance_fOhm_m2": 1.41, "conductance_per_fOhm_m2": 0.4688, "perfect_crystal's_ballistic_conductance_per_fOhm_m2": 1.39, "percent_of_channels_reflected": 66.3, "program's_estimate_of_the_k_sum's_error_in_the_conductance_percent": 0.7}, "PBEsol": {"specific_resistance_fOhm_m2": 1.35, "conductance_per_fOhm_m2": 0.4824, "perfect_crystal's_ballistic_conductance_per_fOhm_m2": 1.39, "percent_of_channels_reflected": 65.3, "program's_estimate_of_the_k_sum's_error_in_the_conductance_percent": 0.6}, "LAK": {"specific_resistance_fOhm_m2": 1.43, "conductance_per_fOhm_m2": 0.4648, "perfect_crystal's_ballistic_conductance_per_fOhm_m2": 1.39, "percent_of_channels_reflected": 66.5, "program's_estimate_of_the_k_sum's_error_in_the_conductance_percent": 0.7}}, "clean_boundary's_specific_resistance_fOhm_m2": {"r²SCAN": 1.5, "PBEsol": 1.5, "LAK": 1.53}, "added_resistance_fOhm_m2": {"r²SCAN": -0.09, "PBEsol": -0.14, "LAK": -0.1}, "added_as_percent_of_the_clean": {"r²SCAN": -6, "PBEsol": -10, "LAK": -6}, "agreement": "All 3 methods with a value have it lower the resistance, by 6% to 10%.", "in_r²SCAN": {"guest's_neighbours_within_1.25_times_its_shortest_bonds_A": {"Ru": [2.64, 2.64, 2.64, 2.64, 2.64, 2.64, 2.76, 2.76], "Al": [3.13, 3.13, 3.13, 3.13, 3.13, 3.13]}, "widening_over_the_clean_boundary_A": 0.06, "grains'_slide_from_the_start_A": 0.0, "largest_change_in_a_distance_under_3.5_A_from_the_start_A": 0.02, "guest's_Bader_charge_e": -0.04}, "notes_on_the_results": {"doubts": ["In r²SCAN and PBEsol and LAK this cell or the clean one lacks the second, refined self-consistent run, so their difference is less sure."]}}, {"guests_per_nm2": 3.24, "guests'_spacing_along_their_rows_and_between_those_A": [4.2, 7.3], "doubts": ["Some of these results are doubtful; see the notes after them."], "results": {"r²SCAN": {"specific_resistance_fOhm_m2": 1.23, "conductance_per_fOhm_m2": 0.5113, "perfect_crystal's_ballistic_conductance_per_fOhm_m2": 1.39, "percent_of_channels_reflected": 63.1, "program's_estimate_of_the_k_sum's_error_in_the_conductance_percent": 0.8}, "PBEsol": {"specific_resistance_fOhm_m2": 1.21, "conductance_per_fOhm_m2": 0.5176, "perfect_crystal's_ballistic_conductance_per_fOhm_m2": 1.39, "percent_of_channels_reflected": 62.6, "program's_estimate_of_the_k_sum's_error_in_the_conductance_percent": 0.8}, "LAK": {"specific_resistance_fOhm_m2": 1.26, "conductance_per_fOhm_m2": 0.5059, "perfect_crystal's_ballistic_conductance_per_fOhm_m2": 1.39, "percent_of_channels_reflected": 63.6, "program's_estimate_of_the_k_sum's_error_in_the_conductance_percent": 0.8}}, "clean_boundary's_specific_resistance_fOhm_m2": {"r²SCAN": 1.5, "PBEsol": 1.5, "LAK": 1.53}, "added_resistance_fOhm_m2": {"r²SCAN": -0.27, "PBEsol": -0.29, "LAK": -0.27}, "added_as_percent_of_the_clean": {"r²SCAN": -18, "PBEsol": -19, "LAK": -18}, "agreement": "All 3 methods with a value have it lower the resistance, by 18% to 19%.", "in_r²SCAN": {"guest's_neighbours_within_1.25_times_its_shortest_bonds_A": {"Ru": [2.64, 2.64, 2.64, 2.64, 2.7, 2.7, 2.77, 2.77], "Al": [3.06, 3.06, 3.18, 3.18, 3.18, 3.18]}, "widening_over_the_clean_boundary_A": 0.1, "grains'_slide_from_the_start_A": 0.0, "largest_change_in_a_distance_under_3.5_A_from_the_start_A": 0.07, "guest's_Bader_charge_e": -0.04}, "notes_on_the_results": {"doubts": ["In r²SCAN and PBEsol and LAK this cell or the clean one lacks the second, refined self-consistent run, so their difference is less sure."]}}, {"guests_per_nm2": 6.49, "guests'_spacing_along_their_rows_and_between_those_A": [4.2, 3.7], "doubts": ["Some of these results are doubtful; see the notes after them."], "results": {"r²SCAN": {"specific_resistance_fOhm_m2": 1.31, "conductance_per_fOhm_m2": 0.4927, "perfect_crystal's_ballistic_conductance_per_fOhm_m2": 1.39, "percent_of_channels_reflected": 64.5, "program's_estimate_of_the_k_sum's_error_in_the_conductance_percent": 0.7}, "PBEsol": {"specific_resistance_fOhm_m2": 1.25, "conductance_per_fOhm_m2": 0.508, "perfect_crystal's_ballistic_conductance_per_fOhm_m2": 1.39, "percent_of_channels_reflected": 63.4, "program's_estimate_of_the_k_sum's_error_in_the_conductance_percent": 0.7}, "LAK": {"specific_resistance_fOhm_m2": 1.37, "conductance_per_fOhm_m2": 0.4775, "perfect_crystal's_ballistic_conductance_per_fOhm_m2": 1.39, "percent_of_channels_reflected": 65.6, "program's_estimate_of_the_k_sum's_error_in_the_conductance_percent": 0.8}}, "clean_boundary's_specific_resistance_fOhm_m2": {"r²SCAN": 1.5, "PBEsol": 1.5, "LAK": 1.53}, "added_resistance_fOhm_m2": {"r²SCAN": -0.2, "PBEsol": -0.25, "LAK": -0.15}, "added_as_percent_of_the_clean": {"r²SCAN": -13, "PBEsol": -17, "LAK": -10}, "agreement": "All 3 methods with a value have it lower the resistance, by 10% to 17%.", "in_r²SCAN": {"guest's_neighbours_within_1.25_times_its_shortest_bonds_A": {"Ru": [2.71, 2.71, 2.71, 2.71, 2.71, 2.72, 2.76, 2.76], "Al": [3.14, 3.14, 3.14, 3.14, 3.14, 3.15]}, "widening_over_the_clean_boundary_A": 0.15, "grains'_slide_from_the_start_A": 0.01, "largest_change_in_a_distance_under_3.5_A_from_the_start_A": 0.11, "guest's_Bader_charge_e": 0.0}, "notes_on_the_results": {"doubts": ["In r²SCAN and PBEsol and LAK this cell or the clean one lacks the second, refined self-consistent run, so their difference is less sure."]}}], "the_boundary": {"about": "In r²SCAN, for the clean boundary in the periodic bicrystal. A bond joins unlike atoms within 3.23 Å. An atom is disturbed if its neighbours lie, as a root mean square, over a tenth of the shortest bond from their places in either grain.", "lattice_constants_A": [2.983, 2.983, 2.983], "energy_J_m2": 1.557, "excess_volume_A3_per_A2": 0.43, "repeat's_area_A2": 15.4, "the_boundary's_plane_is": "a mirror", "disturbed_atoms_per_nm2": 32.4, "net_bonds_missing_per_nm2": 13.0, "shortest_distances_A": {"bicrystal": {"Al–Al": 2.92, "Al–Ru": 2.49, "Ru–Ru": 2.32}, "bulk": {"Al–Al": 2.98, "Al–Ru": 2.58, "Ru–Ru": 2.98}}}, "structure_at_6.49_guests_per_nm2": {"guest's_place_among_the_atoms_between_counted_from_0": 10, "repeat_in_the_plane_A": [[4.2186, 0.0, 0.0], [2.1093, 3.6535, 0.0]], "lower_crystal": {"fills_the_heights_below_A": 3.222, "vectors_A": [[-2.1093, 3.6535, 0.0], [-4.2186, 0.0, 0.0], [-2.1093, 1.2178, 1.7223]], "atoms_A": [["Ru", 2.108, 0.005, 6.236], ["Al", 2.108, 0.005, 8.82]]}, "atoms_between_A": [["Al", 2.108, 0.004, 3.642], ["Ru", 2.109, 2.438, 4.518], ["Al", 4.218, 1.219, 5.39], ["Ru", 2.109, 0.001, 6.219], ["Al", 2.11, 2.436, 7.121], ["Ru", 4.22, 1.217, 7.981], ["Al", 2.111, -0.001, 8.751], ["Ru", 2.111, 2.435, 9.795], ["Al", 4.221, 1.216, 10.57], ["Ru", 2.112, -0.002, 11.359], ["Ru", 2.11, 2.43, 12.556], ["Ru", 2.111, -0.005, 13.753], ["Al", 4.22, 1.213, 14.542], ["Ru", 2.111, 2.431, 15.317], ["Al", 2.11, -0.003, 16.361], ["Ru", 4.219, 1.215, 17.131], ["Al", 2.11, 2.434, 17.991], ["Ru", 2.11, -0.001, 18.893], ["Al", 4.219, 1.218, 19.722], ["Ru", 2.109, 2.437, 20.594], ["Al", 2.109, 0.003, 21.469]], "upper_crystal": {"fills_the_heights_above_A": 21.89, "vectors_A": [[2.1093, -3.6535, 0.0], [4.2186, 0.0, 0.0], [2.1093, -1.2178, 1.7223]], "atoms_A": [["Ru", 2.108, 0.004, 18.876], ["Al", 2.108, 0.004, 21.459]]}}, "run_times": ["r²SCAN relaxation between two leads, in our DFT code, 2 runs (37 atoms): 12 to 37 s each on 16 vCPUs (AMD EPYC, AMD EPYC 9R45).", "r²SCAN relaxation of a bicrystal and its third vector, in our DFT code, 2 runs (112 atoms): 30 to 138 s each on 32 vCPUs (AMD EPYC 9755, Intel Xeon).", "r²SCAN relaxation between two leads, in our DFT code, 2 runs (74 to 148 atoms): 124 to 140 s each on 32 vCPUs (AMD EPYC, Intel Xeon).", "r²SCAN transmission in our DFT code, 2 runs (110 to 220 atoms): 1,865 to 2,430 s each on 32 vCPUs (AMD EPYC, Intel Xeon).", "PBEsol transmission in our DFT code, 2 runs (110 to 220 atoms): 1,150 to 3,687 s each on 32 vCPUs (AMD EPYC 9755).", "LAK transmission in our DFT code, 2 runs (110 to 220 atoms): 922 to 5,984 s each on 32 vCPUs (AMD EPYC, AMD EPYC 9755).", "r²SCAN transmission in our DFT code, 2 runs (55 atoms): 186 to 1,353 s each on 16 vCPUs (AMD EPYC 9755, Intel Xeon).", "PBEsol transmission in our DFT code, 2 runs (55 atoms): 139 to 1,617 s each on 16 vCPUs (AMD EPYC 9755, Intel Xeon 6975P-C).", "LAK transmission in our DFT code, 2 runs (55 atoms): 338 to 1,907 s each on 16 vCPUs (AMD EPYC 9755, Intel Xeon).", "r²SCAN relaxation of a bicrystal and its third vector, in our DFT code, 4 runs (28 to 56 atoms): 13 to 145 s each on 16 vCPUs (AMD EPYC 9755, Intel Xeon)."]}